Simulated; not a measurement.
{"formula": "Hf2CrNi", "space_group": "P4/mmm", "property": "magnetic ground state among collinear orders", "method": {"name": "r²SCAN", "program": "dft", "known_error": "On metals of V to Ni other than oxides and halides in our tests, it told rightly whether a magnet has a net moment or is an antiferromagnet in 82 of 96, made strong magnets' net moments 14% too large on average, and gave moments to 13 of 22 that have no magnetic order. Its competing phases and elements may have used any of our builds. Put on one zero, their energies agreed within 0.13 meV per atom in nine of ten, but about one magnetic run in fifty ended in another state."}, "notes": ["The moments are spins alone, and a site's is that within a sphere whose radius is about 0.4 of its atom's shortest bond.", "The values with spin–orbit coupling rest on a further run, with no atom moved and the spins started along c. All the others leave it out.", "Moments that are too large can reverse the polarisation's sign, as they do in iron.", "r²SCAN puts the magnetic metals Cr, Fe and Co too low in energy beside many of their compounds, so one that has been made can seem unstable, most of all where that element is among its competing phases.", "In our tests r²SCAN made most magnetic metals' net moments too large, a few by over half. A weak moment can be several times too large, and even a large one may not be real."], "caution": "Some of these results are doubtful; see the notes after them.", "values": {"magnetic_order": "ferromagnetic", "kind_of_order_is_decided_in_this_method": true, "net_moment_μB_per_formula_unit": 1.51, "magnetisation_T": 0.27, "site_moments_μB": {"Hf": -0.19, "Cr": 2.05}, "spin_polarisation_at_fermi_level_percent": -8, "with_spin_orbit": {"sizes_of_spin_moments_μB": {"Hf": 0.19, "Cr": 2.04}, "net_spin_moment_μB_per_formula_unit": 1.48}, "without_it_on_the_same_k_points": {"sizes_of_spin_moments_μB": {"Hf": 0.19, "Cr": 2.05}, "net_spin_moment_μB_per_formula_unit": 1.51}, "list_of_orders": [{"order": "parallel spins", "energy_meV_per_magnetic_atom": 0}, {"order": "spins opposed in none of the Cr–Cr pairs at 3.17 Å, none at 4.48 Å and half at 6.53 Å", "energy_meV_per_magnetic_atom": 6.8}, {"order": "spins opposed in none of the Cr–Cr pairs at 3.17 Å, none at 4.48 Å and all at 6.53 Å", "energy_meV_per_magnetic_atom": 15.6}, {"order": "spins opposed in half of the Cr–Cr pairs at 3.17 Å, half at 4.48 Å and none at 6.53 Å", "energy_meV_per_magnetic_atom": 102}, {"order": "spins opposed in all of the Cr–Cr pairs at 3.17 Å, none at 4.48 Å and all at 6.53 Å", "energy_meV_per_magnetic_atom": 180}]}, "structure": {"cell": {"a": 3.167, "c": 6.531}, "sites": [["Hf", "2g", 0, 0, 0.2549], ["Cr", "1c", 0.5, 0.5, 0], ["Ni", "1d", 0.5, 0.5, 0.5]], "relaxed_in": "r²SCAN", "starting_structure": "a calculated one from the Alexandria database"}, "ground_state": {"method": "r²SCAN", "program": "dft", "energy_above_hull_meV_per_atom": 120}, "notes_on_the_results": {"notes": ["By their coarse meshes of k-points, the list's energies can be several meV off.", "The polarisation is averaged over about 0.1 eV, and is negative since it favours the minority spin.", "This is the lowest state found from 13 collinear starts. The list's distances and energies, per Cr, are from rougher runs with fewer k-points, on the structure relaxed from parallel spins. With the two compared states relaxed and with the full k-points, the best other state of short period (spins opposed in none of the pairs at 3.17 Å, none at 4.48 Å and all at 6.53 Å) lies 15.7 meV per Cr higher. An order that turns over less often, as with two layers up and two down, or unevenly, as with one spin in four, lies closer to parallel spins, at +6.7 meV per Cr with the full k-points, but isn't counted as the best other state. The list leaves out further states, from +116 up."]}}